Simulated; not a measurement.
{"formula": "CoPdSb6", "space_group": "C2/m", "property": "orbital make-up of the electronic states", "method": {"name": "r²SCAN+rVV10, with Löwdin's projections of the states", "program": "our DFT code", "known_error": "In our tests on 61 crystals, our DFT code and VASP agreed within 0.05 eV on a centre and 1 point on a share nine times in ten, but another choice of orbitals often changes a share by 10 to 60% of itself, and typically moves a centre by 0.1 eV, or by 0.3 for an early metal's d and 0.7 for a metal's p."}, "notes": ["Our DFT code projects the states on free atoms' orbitals, made orthogonal by Löwdin's method, and our own script averages over energy, so counts and shares are approximate.", "A shell's centre is the mean energy of the middle 80% of its filled states, over all its element's atoms, and its marks are the means around their 10% and 90% points. Its count includes its share of the bonds, so a formally empty shell has one too.", "Energies are from the Fermi level, and states are counted down to −12 eV, or −17 for Sb 5s and Sb 5p. A shell may have gaps between its marks, so its centre is a mean and needn't be a level. Weight in a distant band can pull a mark far out, and the centre too.", "Densities of states are of both spins, and are converged to about 5%, except beside narrow peaks and in dips. Those at the Fermi level are averaged over about 0.1 eV, so beside a steep edge they take in its tail.", "The rest of the states lies in shells that aren't named, such as most elements' outer s, or in no orbital, as between the atoms. Most metals' empty p shells aren't projected on, so their neighbours' counts and shares take in part of that weight.", "These states are calculated without spin–orbit coupling, which would split Sb 5p.", "The remaining notes are on the crystal's structure and ground state.", "r²SCAN puts the magnetic metals Cr, Fe and Co too low in energy beside many of their compounds, so one that has been made can seem unstable, most of all where that element is among its competing phases."], "caution": "The crystal's structure or ground state is in some doubt; see the notes after the results.", "structure": {"cell": {"a": 13.007, "b": 9.226, "c": 9.25, "beta": 134.69}, "sites": [["Co", "4e", 0.25, 0.25, 0], ["Pd", "4f", 0.25, 0.25, 0.5], ["Sb", "4i", 0.1512, 0, 0.3039], ["Sb", "4i", 0.1702, 0, 0.0114], ["Sb", "8j", 0.0089, 0.3437, 0.8481], ["Sb", "8j", 0.1559, 0.1611, 0.666]], "relaxed_in": "r²SCAN+rVV10", "starting_structure": "a calculated one from the Alexandria database"}, "values": {"filled_shells": {"Co 3d": {"electrons_per_atom": 8.0, "centre_eV": -2.2, "lower_mark_eV": -3.7, "upper_mark_eV": -1.3}, "Pd 4d": {"electrons_per_atom": 9.2, "centre_eV": -4.4, "lower_mark_eV": -5.9, "upper_mark_eV": -3.0}, "Sb 5s": {"electrons_per_atom": 1.7, "centre_eV": -9.77, "lower_mark_eV": -12.2, "upper_mark_eV": -4.9}, "Sb 5p": {"electrons_per_atom": 3.3, "centre_eV": -3.65, "lower_mark_eV": -7.8, "upper_mark_eV": -1.4}}, "states_at_the_fermi_level_per_eV_per_atom": 0.41, "mean_states_per_eV_per_atom_in_ranges_from_the_fermi_level": {"−1.5 to 0 eV": 0.33, "−0.3 to 0 eV": 0.33, "0 to 0.3 eV": 0.54, "0 to 1.5 eV": 0.52}, "shares_at_the_fermi_level_percent": {"Sb 5p": 45, "Co 3d": 26, "Sb 5s": 15, "Pd 4d": 11, "the rest": 4}, "states_at_the_fermi_level_per_eV_per_atom_of_its_element": {"Co 3d": 0.86, "Pd 4d": 0.35, "Sb 5s": 0.08, "Sb 5p": 0.24}}, "ground_state": {"method": "r²SCAN+rVV10", "program": "our DFT code", "energy_above_hull_meV_per_atom": 31, "magnetic_order": "ferromagnetic", "kind_of_order_is_decided_in_this_method": false}, "notes_on_the_results": {"notes": ["Within 1.5 eV of the Fermi level the density of states, per eV and atom and averaged over about 0.1 eV, is highest (1.04) at the lower end of that range. Within 1.5 eV of the Fermi level it is lowest (0.007) at −0.60 eV.", "The remaining notes are on the crystal's structure and ground state.", "The magnetic order is undecided, since the lowest states are too close to rank with confidence. DFT often gives a metal weak moments that the real one lacks, so this one's may not be real."]}, "run_times": {"this_property": ["Our DFT code, r²SCAN+rVV10 single point with density of states, 2 runs (16 atoms, 10×10×10 k-mesh for the density of states, spin-polarised): 3.7 min (6×6×6 k-mesh) and 6.7 min (8×8×8 k-mesh) on 16 vCPUs (AMD EPYC)."]}}